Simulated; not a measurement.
{"formula": "RaGaSiH", "space_group": "P3m1", "property": "spin–orbit splittings at the band edges", "method": {"name": "r²SCAN with spin–orbit coupling", "program": "dft", "known_error": "In our tests on 11 semiconductors with no atom heavier than tellurium, r²SCAN's split-off energies were typically 5% under the measured ones (in Carrier and Wei, arXiv:cond-mat/0403409), while its gaps are usually too narrow, and its spin splittings have had only one test against measurement (Sakano et al., arXiv:1205.3005)."}, "notes": ["The bands, and so the gap, were made self-consistent with spin–orbit coupling, with no atom moved.", "Coordinates of k are in the reciprocal axes of the conventional cell.", "The remaining notes are on the crystal's structure and ground state.", "Nearly all the compounds of Ra from which the hull is built are copies of like elements' compounds, so a missing competing phase is likelier than usual."], "structure": {"cell": {"a": 4.323, "c": 5.468}, "sites": [["Ra", "1a", 0, 0, 0], ["Ga", "1b", "1/3", "2/3", 0.4623], ["Si", "1c", "2/3", "1/3", 0.5436], ["H", "1b", "1/3", "2/3", 0.1472]], "relaxed_in": "r²SCAN", "starting_structure": "a calculated one, made by putting other elements into a structure from the Materials Project or the Crystallography Open Database, with its cell estimated from like compounds, by learned potentials and a fit to DFT's volumes"}, "values": {"r²SCAN_gap_without_the_coupling_eV": 0.88, "r²SCAN_gap_with_the_coupling_eV": 0.82, "valence_top_at": "H", "conduction_bottom_at": "near k = (0.48, 0, 0.07)", "valence_spin_splitting_meV": 370, "conduction_spin_splitting_meV": 9}, "ground_state": {"method": "r²SCAN", "program": "dft", "energy_above_hull_meV_per_atom": 16, "magnetic_order": "none"}, "notes_on_the_results": {"notes": ["Without the coupling, the valence edge at A has three levels within 94 meV. With it, the second pair of levels there lies 62 meV lower than the first, and the third 126 meV lower. The closest fit to one threefold level has a split-off energy of 64 meV. That doesn't count as a value, since the fit misses one of the levels by 20 meV.", "Without the coupling, the conduction edge isn't a threefold level that lies clear of the other bands, so it gets no split-off energy.", "Spins at the valence edge: the band's two branches lie 374 meV apart, with their spins along [0 0 1]. The edge is a valley away from the k-points at which time reversal makes them meet, so it has no linear coefficient.", "Spins at the conduction edge: the band's two branches lie 9.4 meV apart. The edge lies 0.083 Å⁻¹ from M, where time reversal makes them meet, and 5.5 meV lower than the band there. Near M they part by 2αk, with α of 0.47 eV Å along [0 1 0], 0.07 roughly along [2 1 −2], and next to nothing at right angles to both. But the edge lies in a direction in which they part far less, so it has been moved by something else, and no linear coefficient describes it.", "The remaining notes are on the crystal's structure and ground state.", "At its size, the gap in r²SCAN is typically 20 to 40% too narrow, by our tests, and can be under half the real one."]}, "run_times": {"this_property": ["r²SCAN+SOC single point with band energies (4 atoms, 240 k-points, with a search for the band edges over many further k-points): 35 s on 16 vCPUs (Intel Xeon)."]}}